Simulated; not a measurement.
{"formula": "B6P", "space_group": "R-3m", "property": "sound speeds, the Debye temperature, and rough estimates of the thermal conductivity", "method": {"name": "Christoffel's equation for sound, starting from the crystal as relaxed in r²SCAN+D3", "program": "dft", "run_in": "r²SCAN+D3", "by_quantity": ["Debye temperature, longitudinal speed of sound, transverse speed of sound: r²SCAN+D3, from the elastic constants"], "in_general": "The elastic constants, from strained cells in the ground state's own method, give the speeds and the Debye temperature. Cahill's model gives the conductivity of a glass, and Slack's formula a rough one for the crystal, with no scattering calculated and the anharmonicity guessed from Poisson's ratio. In our test on 51 measured crystals, with r²SCAN's elastic constants, Slack's was typically off by a factor of 2.6, either way. The ground state's own program gives the stresses. Our own scripts fit the elastic constants to them, and apply the published formulas."}, "structure": {"cell": {"a": 5.962, "c": 11.784}, "sites": [["B", "18h", 0.1045, 0.8955, 0.3825], ["B", "18h", 0.1555, 0.8445, 0.5284], ["P", "6c", 0, 0, 0.0949]], "relaxed_in": "r²SCAN+D3", "starting_structure": "a calculated one from the Materials Project"}, "values": {"longitudinal_sound_speed_of_a_polycrystal_in_km/s": 13.57, "shear_sound_speed_of_a_polycrystal_in_km/s": 8.84, "Debye_mean_of_the_sound_speeds_in_km/s": 9.69, "highest_sound_speed_in_any_direction_in_km/s": 13.9, "lowest_sound_speed_in_any_direction_in_km/s": 8.62, "acoustic_impedance_of_a_polycrystal_in_MRayl": 35.7, "Debye_temperature_from_the_elastic_constants_in_K": 1406, "least_lattice_thermal_conductivity_at_300_K_by_Cahill's_model_in_W/(m_K)": 1.8, "lattice_thermal_conductivity_at_300_K_by_Slack's_formula_in_W/(m_K)": 136.1}, "notes_on_the_results": {"notes": ["Sound, from the elastic constants by the DFT code's r²SCAN+D3: in a polycrystal 13.57 km/s lengthwise and 8.84 in shear, from a bulk modulus of 210 GPa, a shear modulus of 206 GPa and a density of 2.63 g/cm³. Its acoustic impedance is 35.7 MRayl.", "The three waves' speeds in km/s are 13.80, 9.09 and 8.73 along a; 12.81, 8.98 and 8.98 along c. Over all directions they range from 8.62 to 13.90.", "Debye temperature: 1406 K, from a mean speed of 9.69 km/s, which is over the single crystal's directions and weights the slowest waves most.", "Cahill's model gives 1.80 W/(m K) at 300 K for the conductivity that its lattice would have as a glass, which is roughly the least that it could have.", "Slack's formula gives 140 W/(m K) at 300 K, for 14 atoms in the primitive cell and a Grüneisen parameter of 1.06, which is only guessed from Poisson's ratio, 0.13. No scattering of phonons was calculated."]}, "run_times": {"this_calculation": ["r²SCAN+D3 relaxation in a fixed cell for the elastic constants, 4 runs (14 atoms, 175 k-points): from 4 s (4 steps) to 5 s (5 steps) on 16 vCPUs (AMD EPYC), summing to 19 s."]}}